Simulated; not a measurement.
{"formula": "Lu5Mg24", "space_group": "I-43m", "property": "orbital make-up of the electronic states", "method": {"name": "r²SCAN, with Löwdin's projections of the states", "program": "our DFT code", "known_error": "In our tests on 61 crystals, our DFT code and VASP agreed within 0.05 eV on a centre and 1 point on a share nine times in ten, but another choice of orbitals often changes a share by 10 to 60% of itself, and typically moves a centre by 0.1 eV, or by 0.3 for an early metal's d and 0.7 for a metal's p."}, "notes": ["Our DFT code projects the states on free atoms' orbitals, made orthogonal by Löwdin's method, and our own script averages over energy, so counts and shares are approximate.", "A shell's centre is the mean energy of the middle 80% of its filled states, over all its element's atoms, and its marks are the means around their 10% and 90% points. Its count includes its share of the bonds, so a formally empty shell has one too.", "Energies are from the Fermi level, and states are counted down to −12 eV, or −17 for Lu 5d. A shell may have gaps between its marks, so its centre is a mean and needn't be a level. Weight in a distant band can pull a mark far out, and the centre too.", "Densities of states are of both spins, and are converged to about 5%, except beside narrow peaks and in dips. Those at the Fermi level are averaged over about 0.1 eV, so beside a steep edge they take in its tail.", "The d shell of Lu is wide enough to take in part of the neighbours' states, so its weight in the filled states and at the Fermi level can be too high.", "r²SCAN puts Lu's filled 4f levels too high, so their centre is too shallow.", "These states are calculated without spin–orbit coupling, which would split Lu 4f."], "caution": "Some of these results are doubtful; see the notes after them.", "values": {"filled_shells": {"Lu 5d": {"electrons_per_atom": 2.8, "centre_eV": -1.38, "lower_mark_eV": -3.6, "upper_mark_eV": -0.2}, "Lu 4f": {"electrons_per_atom": 14.0, "centre_eV": -5.5, "lower_mark_eV": -5.6, "upper_mark_eV": -5.3}}, "states_at_the_fermi_level_per_eV_per_atom": 0.59, "mean_states_per_eV_per_atom_in_ranges_from_the_fermi_level": {"−1.5 to 0 eV": 0.52, "−0.3 to 0 eV": 0.53, "0 to 0.3 eV": 0.6, "0 to 1.5 eV": 0.59}, "shares_at_the_fermi_level_percent": {"Lu 5d": 47, "the rest": 53}, "states_at_the_fermi_level_per_eV_per_atom_of_its_element": {"Lu 5d": 1.61, "Lu 4f": 0.001}}, "structure": {"cell": {"a": 11.127}, "sites": [["Lu", "2a", 0, 0, 0], ["Lu", "8c", 0.1853, 0.1853, 0.1853], ["Mg", "24g", 0.0903, 0.0903, 0.7193], ["Mg", "24g", 0.1438, 0.1438, 0.4661]], "relaxed_in": "r²SCAN", "starting_structure": "a calculated one from the Materials Project"}, "ground_state": {"method": "r²SCAN", "program": "our DFT code", "energy_above_hull_meV_per_atom": 0, "magnetic_order": "none"}, "notes_on_the_results": {"notes": ["Within 1.5 eV of the Fermi level the density of states, per eV and atom and averaged over about 0.1 eV, is highest (0.90) at +1.35 eV. Within 1.5 eV of the Fermi level it is lowest (0.30) at +0.80 eV.", "The rest of the states lies in shells that aren't named, such as most elements' outer s, or in no orbital, as between the atoms. At the Fermi level it is so large that the named shells are a poor description. Most metals' empty p shells aren't projected on, so their neighbours' counts and shares take in part of that weight."]}, "run_times": {"this_property": ["Our DFT code, r²SCAN single point with density of states (29 atoms, 5×5×5 k-mesh, 9×9×9 k-mesh for the density of states): 62 s on 16 vCPUs (AMD EPYC)."]}}